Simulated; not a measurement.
{"subject": "a clean grain boundary", "material": "Hf (hcp)", "boundary": "(21-34) twin boundary", "method": "Plane-wave PAW DFT in our DFT code, at 0 K, without vibrations or spin–orbit coupling. The cell is a periodic bicrystal of 64 atoms, with two equivalent boundaries about 13 Å apart. r²SCAN relaxed its atoms (to 0.01 eV/Å, from a shaken start in place of the program's test for saddles) and its third vector, with the other two held at r²SCAN's bulk lattice. The boundary's energy is the bicrystal's excess over the perfect crystal, on the same k-points in the plane. The work of separation is the energy to part one boundary into two faces in the same repeat, so it has no plastic work and no larger reconstruction. The faces are as the cut leaves them, and may keep part of the boundary. r²SCAN relaxed the faces on a coarser mesh, and their energy is on the bicrystal's. The values in PBEsol and RPBE are single points on r²SCAN's structures, scaled evenly to each method's own bulk volume. The bicrystal's mesh has 60 k-points, a Gaussian smearing of 0.15 eV is extrapolated to none, and the smooth cutoff's middle is 450 eV in r²SCAN, 450 eV in PBEsol and 450 eV in RPBE. The search for lower electronic states was on for these energies.", "search": "Potentials only proposed the structures. 781 trials, many with annealing, varied the grains' slide and the boundary's number of atoms, in repeats of up to 2 coincidence cells. Most ran on the learned potential NEP89, and the learned potential PET-MAD ranked the best. The first two searches, which were independent, ended on the same energy. r²SCAN relaxed 4 candidates, and this is the lowest that ended soundly, or the simplest within 0.003 J/m² plus 0.7% of it. The cut is the weakest that the potential found among 45 flat and wavy ones, with the two weakest compared in r²SCAN.", "lab_check": "This sort missed its lab check, of clean boundaries in metals. The median of three of our higher-energy boundaries stood for a polycrystal. The energies were measured hot, and ours are at 0 K. Works of separation are unchecked.", "our_tests": "These are of samples from all our crystals. Of 62 boundaries searched again, about three times as long and from other seeds, 4 fell by 3 to 5% in energy and no other by over 1%. In 30, grains 1.7 times as thick changed the energy by 1.3% on average (at most 6.5%), and the excess volume by 0.03 Å (10% of its mean). Relaxing 13 again, with no symmetry and the program's own tolerances and test for saddles, left 12 within 0.5%, while one grain of the other transformed. On six, VASP's r²SCAN was within 3% of our DFT code's in the work of separation, and in the energy within 4%, or 0.003 J/m² for a twin of 0.02.", "geometry": {"relation": "The upper grain is the lower one turned by 180° about the boundary's normal.", "disorientation_deg": 82, "lower_grain's_directions": {"x": "[01-1-1]"}, "r²SCAN_lattice_constants_A": [3.198, 3.198, 5.047], "in_series": ["twins by 180° about the boundary's normal"]}, "boundary_energy_J_m2": {"r²SCAN": 0.978, "PBEsol": 0.901, "RPBE": 0.89}, "work_of_separation_J_m2": {"r²SCAN": 3.34, "PBEsol": 3.39, "RPBE": 2.78}, "agreement": "The methods agree on the sign of the boundary's energy, and span 9% of r²SCAN's value. The methods agree on the sign of the work of separation, and span 18% of r²SCAN's value.", "r²SCAN_plain_faces": {"about": "r²SCAN relaxed the perfect crystal's slab, 14 Å thick or more and in its smallest repeat, at the flat cut on this plane that the potential found weakest. Where the grains' planes differ, it's the mean of their two slabs. The work to those faces is the work of that cleaving less the boundary's energy.", "work_of_cleaving_the_perfect_crystal_J_m2": 4.32, "work_of_separation_to_those_faces_J_m2": 3.34}, "r²SCAN_form": {"about": "A bond joins atoms within 3.84 Å. An atom is disturbed if its nearest shells, of twelve or more atoms, lie, as a root mean square, over a tenth of the shortest bond from their places in either grain. A hole's radius is the distance from its middle to the nearest nucleus. Counts are for one boundary.", "excess_volume_A3_per_A2": 0.16, "repeat_in_coincidence_cells": 1, "repeat's_area_A2": 55.5, "the_boundary's_plane_is": "a mirror", "disturbed_atoms_per_nm2": 21.6, "net_bonds_missing_per_nm2": 3.6, "bonds_cut_in_separation_per_nm2": 43.2, "shortest_distances_A": {"bicrystal": {"Hf–Hf": 2.76}, "bulk": {"Hf–Hf": 3.13}}, "roomiest_hole's_radius_A": {"bicrystal": 2.39, "bulk": 2.24}}, "r²SCAN_sites": {"about": "The 12 most disturbed of the boundary's unlike sites, and then the bulk's.", "columns": ["element", "height_over_the_boundary_A", "in_each_repeat", "bonds", "shortest_bond_A", "mean_bond_A", "voronoi_volume_A3"], "rows": [["Hf", 0.0, 1, 10, 2.86, 3.0, 20.3], ["Hf", 0.0, 1, 14, 3.14, 3.43, 26.8], ["Hf", 0.0, 1, 11, 3.02, 3.12, 22.4], ["Hf", 0.0, 1, 13, 3.02, 3.32, 25.2], ["Hf", 1.54, 2, 11, 2.92, 3.14, 22.8], ["Hf", 1.38, 2, 11, 2.76, 3.11, 21.8], ["Hf", 1.83, 2, 12, 2.94, 3.24, 23.8], ["Hf", 2.28, 2, 12, 2.86, 3.19, 22.6], ["Hf", 3.04, 2, 12, 3.02, 3.2, 22.7], ["Hf", 3.49, 2, 12, 3.0, 3.19, 22.8], ["Hf", 2.87, 2, 12, 3.02, 3.17, 22.3], ["Hf", 3.79, 2, 12, 2.98, 3.17, 22.4], ["Hf", "bulk", null, 12, 3.13, 3.16, 22.4]]}, "r²SCAN_other_forms": [{"repeat_in_coincidence_cells": 1, "boundary_energy_J_m2": 0.975, "excess_volume_A3_per_A2": 0.14}, {"repeat_in_coincidence_cells": 2, "boundary_energy_J_m2": 1.064, "excess_volume_A3_per_A2": 0.21}], "r²SCAN_structure": {"about": "The relaxed bicrystal, in Cartesian Å. One boundary lies at z = 13.05, and the other at about 0.", "cell": [[7.494, 0.0, 0.0], [-3.398, 7.405, 0.0], [0.0, 0.0, 26.093]], "atoms": ["Hf 1.75 5.12 0.00", "Hf -0.62 7.01 0.00", "Hf 7.29 0.10 0.00", "Hf 4.82 2.05 0.00", "Hf 1.88 2.30 1.38", "Hf -0.57 4.25 1.54", "Hf 4.03 4.79 1.83", "Hf 1.59 6.85 2.28", "Hf -1.58 6.97 2.87", "Hf -0.55 1.61 3.04", "Hf 3.99 2.05 3.49", "Hf 1.58 4.03 3.79", "Hf -1.55 4.27 4.44", "Hf 3.56 6.27 4.70", "Hf 0.54 6.63 5.18", "Hf 1.55 1.25 5.39", "Hf 5.94 1.52 5.99", "Hf 3.55 3.53 6.28", "Hf 0.54 3.88 6.77", "Hf -1.85 5.89 7.05", "Hf 2.54 6.15 7.65", "Hf 3.56 0.77 7.87", "Hf 0.53 1.14 8.35", "Hf 5.64 3.14 8.60", "Hf 2.51 3.38 9.26", "Hf 0.11 5.35 9.56", "Hf 4.64 5.79 10.00", "Hf 5.67 0.43 10.18", "Hf 2.51 0.56 10.77", "Hf 0.07 2.62 11.21", "Hf 4.66 3.16 11.51", "Hf 2.22 5.11 11.67", "Hf 2.34 2.29 13.05", "Hf 4.72 0.39 13.05", "Hf -3.19 7.30 13.05", "Hf -0.72 5.36 13.05", "Hf 2.22 5.11 14.42", "Hf 4.66 3.16 14.59", "Hf 0.07 2.62 14.88", "Hf 2.51 0.56 15.33", "Hf 5.67 0.43 15.91", "Hf 4.64 5.79 16.09", "Hf 0.11 5.35 16.53", "Hf 2.51 3.38 16.84", "Hf 5.64 3.14 17.49", "Hf 0.53 1.14 17.74", "Hf 3.56 0.77 18.22", "Hf 2.54 6.15 18.44", "Hf -1.85 5.89 19.04", "Hf 0.54 3.88 19.32", "Hf 3.55 3.53 19.82", "Hf 5.94 1.52 20.10", "Hf 1.55 1.25 20.70", "Hf 0.54 6.63 20.92", "Hf 3.56 6.27 21.39", "Hf -1.55 4.27 21.65", "Hf 1.58 4.03 22.30", "Hf 3.99 2.05 22.60", "Hf -0.55 1.61 23.05", "Hf -1.58 6.97 23.23", "Hf 1.59 6.85 23.81", "Hf 4.03 4.79 24.26", "Hf -0.57 4.25 24.55", "Hf 1.88 2.30 24.72"]}, "notes_on_the_results": {"doubts": ["In r²SCAN the cleaved cell is spin-polarised."]}, "run_times": ["search for the boundary's low forms, on the learned potential NEP89 (in LAMMPS) and the learned potential PET-MAD, 2 runs: 319 to 349 s each on 16 vCPUs (AMD EPYC, Intel Xeon).", "r²SCAN relaxation of the bulk, in our DFT code (2 atoms): 24 s on 16 vCPUs (AMD EPYC).", "r²SCAN relaxation of one form of the boundary, with single points of it and of the perfect crystal, in our DFT code, 4 runs (64 to 126 atoms): 639 to 1,423 s each on 16 vCPUs (Intel Xeon 6975P-C).", "r²SCAN single points of the bicrystal and the perfect crystal, in our DFT code (64 atoms): 1,455 s on 16 vCPUs (AMD EPYC).", "search for the weakest cut, on the learned potential PET-MAD (64 atoms): 41 s on 16 vCPUs (AMD EPYC).", "r²SCAN relaxation and single point of the cleaved cell, in our DFT code, 2 runs (64 atoms): 15,551 to 29,879 s each on 16 vCPUs (Intel Xeon).", "PBEsol relaxation of the bulk, in our DFT code (2 atoms): 19 s on 16 vCPUs (AMD EPYC).", "PBEsol single points of the bicrystal and the perfect crystal, in our DFT code (64 atoms): 22 s on one H100.", "PBEsol single point of the cleaved cell, in our DFT code (64 atoms): 27 s on one H100.", "RPBE relaxation of the bulk, in our DFT code (2 atoms): 31 s on 16 vCPUs (Intel Xeon).", "RPBE single points of the bicrystal and the perfect crystal, in our DFT code (64 atoms): 29 s on one H100.", "RPBE single point of the cleaved cell, in our DFT code (64 atoms): 36 s on one H100.", "r²SCAN single points of the bicrystal and the perfect crystal, in our DFT code, 2 runs (64 to 126 atoms): 62 to 74 s each on one H100.", "search for the perfect crystal's weakest flat cut, on the learned potential PET-MAD (36 atoms): 22 s on 8 vCPUs (Intel Xeon).", "r²SCAN relaxation and single point of the cleaved cell, in our DFT code (36 atoms): 182 s on one H100."]}